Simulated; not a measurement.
{"formula": "Mg2IrSn2", "space_group": "C2/m", "property": "plasma frequency and Fermi velocity", "method": {"name": "r²SCAN", "program": "The DFT code and BoltzTraP2 26.3.1", "known_error": "In our tests on 28 metals, its plasma frequencies missed the measured ones by 13% in the median and were mostly too high, most of all in the magnets Fe and FeSn, at 1.7 and 2.6 times the measured."}, "notes": ["BoltzTraP2 interpolated the bands from 793 irreducible k-points. The sums over the Fermi surface are at 300 K, without spin–orbit coupling. The plasma frequency is Drude's, unscreened. All electrons are taken to have one mean free path λ, which isn't calculated. Correlations that make electrons heavier are left out.", "The remaining notes are on the crystal's structure and ground state.", "r²SCAN puts grey tin, the reference for Sn, about 0.1 eV per atom too far below white tin, the metal (against the real difference in Mehl et al., arXiv:2010.07168). So a metal's formation energy can be about 0.1 eV too high for each Sn atom, as our fit to measured intermetallics also finds, with a wide scatter. That changes its energy above the hull only where elemental Sn is a competing phase."], "structure": {"cell": {"a": 9.914, "b": 4.122, "c": 11.347, "beta": 111.45}, "sites": [["Mg", "4i", 0.0229, 0, 0.1904], ["Mg", "4i", 0.1921, 0, 0.6522], ["Ir", "4i", 0.3029, 0, 0.1809], ["Sn", "4i", 0.3412, 0, 0.9539], ["Sn", "4i", 0.4575, 0, 0.6077]], "relaxed_in": "r²SCAN", "starting_structure": "a guess, made by putting other elements into a known structure and scaling its cell"}, "values": {"plasma_frequency_eV": 4.48, "rms_fermi_velocity_1e5_m_per_s": 6.75, "resistivity_times_mean_free_path_1e-16_ohm_m2": 17.8, "lowest_plasma_frequency_eV": 3.32, "highest_plasma_frequency_eV": 5.3, "resistivity_times_mean_free_path_along_best_axis_1e-16_ohm_m2": 13.3, "resistivity_times_mean_free_path_along_worst_axis_1e-16_ohm_m2": 29.5}, "ground_state": {"method": "r²SCAN", "program": "dft", "energy_above_hull_meV_per_atom": 73, "magnetic_order": "none"}, "notes_on_the_results": {"notes": ["The plasma frequency is 5.30 eV along b, 4.59 normal to the ab plane and 3.32 along a, with a root mean square of 4.48. On their own k-mesh, these sums have 0.36 states per eV and atom at the Fermi level.", "The resistivity times λ is 13.3 × 10⁻¹⁶ Ω m² along b, 16.7 normal to the ab plane and 29.5 along a, with a harmonic mean of 17.8."]}, "run_times": {"this_property": ["r²SCAN single point with band energies, 5 runs (10 atoms, 240 k-points): from 12 s (bands at 111 k-points) to 27 s (bands at 793 k-points) on 16 vCPUs (AMD EPYC), summing to 99 s.", "BoltzTraP2, band interpolation and Boltzmann transport, 3 runs (10 atoms, 7 bands): from 6 s (111 irreducible k-points) to 8 s (793 irreducible k-points) on 4 vCPUs (AMD EPYC), summing to 20 s.", "Together these used 28 vCPU-minutes."]}}